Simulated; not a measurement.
{"series": "MoO2Cl* → MoOCl* + O*, on the clean faces of conductors", "what_changes": "the face", "about": "These values are gathered from the members' own records, and the series may have further members that aren't given here. A pair of members is compared in the methods that have both. The methods disagree on it if two put it in opposite orders, each by more than any stated margin, and it's otherwise too close to tell if one is within that margin. Signs are counted likewise. A percentage is null where the mean size is within the margin. Agreement between methods doesn't show that they're right.", "quantities": [{"quantity": "the reaction's energy, in eV", "methods_and_checks": ["Plane-wave PAW DFT. rev-vdW-DF2 made the structures and vibrations, from starts that learned potentials proposed, and r²SCAN+rVV10, optB88-vdW and RPBE are single points on those structures. optB88-vdW is close kin to rev-vdW-DF2, so their agreement shows little, and RPBE has no dispersion, so it binds large fragments too weakly. A star marks what is adsorbed. Each fragment is alone in its cell on a clean face, where a film that grows is crowded and rough. Energies are electronic, with no zero-point energy unless they say so. Against 9 binding energies of H, O and small molecules on Ru, Rh and Ir, derived from measurements, the mean absolute error was 0.33 eV (29% of the mean size) in rev-vdW-DF2, 0.49 (43%) in r²SCAN+rVV10, 0.33 (29%) in optB88-vdW and 0.29 (25%) in RPBE. In rev-vdW-DF2, all of them were too strong. RPBE's error is mostly that of NH₃ and two alkanes, which it binds too weakly or not at all. In rev-vdW-DF2, 7 differences between them of over 0.2 eV (0.61 on average) were 25% off, and 100% had the right sign. So rev-vdW-DF2 missed our pass mark (0.2 eV and 25%, with differences under 50% off and 85% right in sign). Trends between faces are barely tested. No measured case had a halogen, a precursor or a large ligand, or was on Mo or a compound. In all 26 whole reactions that were checked against tabulated enthalpies (of metal halides, carbonyls and RuO₄), all four methods put the way from the gaseous precursor to the film too far uphill, by a mean 1.6 to 1.9 eV a molecule (47% to 57% of the mean size). Their spread doesn't show this error, and how it's shared among the steps is unknown."], "members": [{"member": "Mo(110)", "rev-vdW-DF2": -0.64, "r²SCAN+rVV10": -0.62, "optB88-vdW": -0.64, "RPBE": -0.7}, {"member": "Mo(111)", "rev-vdW-DF2": 0.34, "r²SCAN+rVV10": 0.4, "optB88-vdW": 0.35, "RPBE": 0.42}, {"member": "Mo(321)", "rev-vdW-DF2": -0.38, "r²SCAN+rVV10": -0.46, "optB88-vdW": -0.38, "RPBE": -0.55}, {"member": "Mo₃Si(110)", "rev-vdW-DF2": 0.12, "r²SCAN+rVV10": 0.15, "optB88-vdW": 0.12, "RPBE": 0.18}, {"member": "Mo₅Si₃(110)", "rev-vdW-DF2": -0.35, "r²SCAN+rVV10": -0.39, "optB88-vdW": -0.36, "RPBE": -0.32}, {"member": "hexagonal MoSi₂(10-11)", "rev-vdW-DF2": -0.03, "r²SCAN+rVV10": 0.01, "optB88-vdW": -0.05, "RPBE": 0.08}, {"member": "tetragonal MoSi₂(110)", "rev-vdW-DF2": -0.33, "r²SCAN+rVV10": -0.49, "optB88-vdW": -0.33, "RPBE": -0.26}, {"member": "tetragonal MoSi₂(112)", "note": "MoO2Cl* moves distant atoms of the slab by up to 0.41 Å, so its energy may include a change of the face itself.", "rev-vdW-DF2": -0.12, "r²SCAN+rVV10": -0.14, "optB88-vdW": -0.15, "RPBE": -0.04}, {"member": "β-Mo₂N(001)", "rev-vdW-DF2": 0.23, "r²SCAN+rVV10": 0.26, "optB88-vdW": 0.24, "RPBE": 0.4}], "agreement": {"margin": 0.05, "all methods but RPBE": {"on_each_member's_sign": {"agree": 8, "disagree": 0, "too_close_to_tell": 1}, "on_each_pair's_order": {"agree": 33, "disagree": 0, "too_close_to_tell": 3}}, "all methods": {"on_each_member's_sign": {"agree": 7, "disagree": 0, "too_close_to_tell": 2}, "on_each_pair's_order": {"agree": 32, "disagree": 1, "too_close_to_tell": 3}}, "r²SCAN+rVV10 against rev-vdW-DF2": {"on_each_member's_sign": {"agree": 8, "disagree": 0, "too_close_to_tell": 1}, "on_each_pair's_order": {"agree": 33, "disagree": 0, "too_close_to_tell": 3}, "mean_difference": -0.0133, "mean_absolute_difference_as_percent_of_the_mean_size": 18.9, "mean_absolute_difference_in_changes_between_members_as_percent_of_their_mean_size": 20.5}, "optB88-vdW against rev-vdW-DF2": {"on_each_member's_sign": {"agree": 8, "disagree": 0, "too_close_to_tell": 1}, "on_each_pair's_order": {"agree": 33, "disagree": 0, "too_close_to_tell": 3}, "mean_difference": -0.00444, "mean_absolute_difference_as_percent_of_the_mean_size": 3.1, "mean_absolute_difference_in_changes_between_members_as_percent_of_their_mean_size": 3.9}, "RPBE against rev-vdW-DF2": {"on_each_member's_sign": {"agree": 7, "disagree": 0, "too_close_to_tell": 2}, "on_each_pair's_order": {"agree": 32, "disagree": 0, "too_close_to_tell": 4}, "mean_difference": 0.0411, "mean_absolute_difference_as_percent_of_the_mean_size": 32.7, "mean_absolute_difference_in_changes_between_members_as_percent_of_their_mean_size": 28.5}}}, {"quantity": "the barrier, as the rise from the reactants to the highest of them, the top and the products, in eV", "methods_and_checks": ["Plane-wave PAW DFT. rev-vdW-DF2 made the structures and vibrations, from starts that learned potentials proposed, and r²SCAN+rVV10, optB88-vdW and RPBE are single points on those structures. optB88-vdW is close kin to rev-vdW-DF2, so their agreement shows little, and RPBE has no dispersion, so it binds large fragments too weakly. A star marks what is adsorbed. Each fragment is alone in its cell on a clean face, where a film that grows is crowded and rough. Energies are electronic, with no zero-point energy unless they say so. Against 15 barriers of small molecules on Ru, Rh, Ir and NiAl, derived from measurements (three are those of functionals that match molecular beams, one of them RPBE), the mean absolute error was 0.41 eV (46% of the mean size) in rev-vdW-DF2, 0.50 (55%) in r²SCAN+rVV10, 0.35 (39%) in optB88-vdW and 0.16 (18%) in RPBE. On average rev-vdW-DF2 put the 7 from the gas 0.56 eV (77%) too low, the 5 splittings on the surface 0.29 eV (31%) too low and the 3 recombinations 0.28 eV (22%) too high. In rev-vdW-DF2, 29 differences between them of over 0.2 eV (0.87 on average) were 58% off, and 86% had the right sign. So rev-vdW-DF2 missed our pass mark (0.2 eV and 25%, with differences under 50% off and 85% right in sign). RPBE met it. Trends between faces are barely tested. No measured case had a halogen, a precursor or a large ligand, or was on Mo or a silicide. In all 26 whole reactions that were checked against tabulated enthalpies (of metal halides, carbonyls and RuO₄), all four methods put the way from the gaseous precursor to the film too far uphill, by a mean 1.6 to 1.9 eV a molecule (47% to 57% of the mean size). Their spread doesn't show this error, and how it's shared among the steps is unknown."], "members": [{"member": "Mo(110)", "rev-vdW-DF2": 0.37, "r²SCAN+rVV10": 0.41, "optB88-vdW": 0.36, "RPBE": 0.32}, {"member": "Mo(111)", "rev-vdW-DF2": 0.93, "r²SCAN+rVV10": 1.08, "optB88-vdW": 0.89, "RPBE": 0.63}, {"member": "Mo(321)", "rev-vdW-DF2": 0.44, "r²SCAN+rVV10": 0.38, "optB88-vdW": 0.46, "RPBE": 0.32}, {"member": "Mo₃Si(110)", "rev-vdW-DF2": 0.81, "r²SCAN+rVV10": 0.85, "optB88-vdW": 0.8, "RPBE": 0.99}, {"member": "Mo₅Si₃(110)", "note": "On a rigid slab the saddle has no imaginary mode, so its lowest one is left out of the rates.", "rev-vdW-DF2": 0.42, "r²SCAN+rVV10": 0.48, "optB88-vdW": 0.37, "RPBE": 0.12}, {"member": "hexagonal MoSi₂(10-11)", "note": "On the lowest proposed path DFT couldn't converge this step's saddle, so the barrier is only an estimate, which may be too high or too low.", "rev-vdW-DF2": 0.66, "r²SCAN+rVV10": 0.65, "optB88-vdW": 0.66, "RPBE": 0.67}, {"member": "tetragonal MoSi₂(110)", "rev-vdW-DF2": 0.24, "r²SCAN+rVV10": 0.18, "optB88-vdW": 0.24, "RPBE": 0.38}, {"member": "tetragonal MoSi₂(112)", "note": "MoO2Cl* moves distant atoms of the slab by up to 0.41 Å, so its energy may include a change of the face itself. On a rigid slab the saddle has no imaginary mode, so its lowest one is left out of the rates.", "rev-vdW-DF2": 0.87, "r²SCAN+rVV10": 1.06, "optB88-vdW": 0.85, "RPBE": 0.99}, {"member": "β-Mo₂N(001)", "rev-vdW-DF2": 0.97, "r²SCAN+rVV10": 0.94, "optB88-vdW": 0.94, "RPBE": 1.0}], "agreement": {"margin": 0.05, "all methods but RPBE": {"on_each_member's_sign": {"agree": 9, "disagree": 0}, "on_each_pair's_order": {"agree": 29, "disagree": 2, "too_close_to_tell": 5}}, "all methods": {"on_each_member's_sign": {"agree": 9, "disagree": 0}, "on_each_pair's_order": {"agree": 23, "disagree": 9, "too_close_to_tell": 4}}, "r²SCAN+rVV10 against rev-vdW-DF2": {"on_each_member's_sign": {"agree": 9, "disagree": 0}, "on_each_pair's_order": {"agree": 30, "disagree": 1, "too_close_to_tell": 5}, "mean_difference": 0.0356, "mean_absolute_difference_as_percent_of_the_mean_size": 11.2, "mean_absolute_difference_in_changes_between_members_as_percent_of_their_mean_size": 31.7}, "optB88-vdW against rev-vdW-DF2": {"on_each_member's_sign": {"agree": 9, "disagree": 0}, "on_each_pair's_order": {"agree": 31, "disagree": 0, "too_close_to_tell": 5}, "mean_difference": -0.0156, "mean_absolute_difference_as_percent_of_the_mean_size": 3.2, "mean_absolute_difference_in_changes_between_members_as_percent_of_their_mean_size": 8.0}, "RPBE against rev-vdW-DF2": {"on_each_member's_sign": {"agree": 9, "disagree": 0}, "on_each_pair's_order": {"agree": 23, "disagree": 5, "too_close_to_tell": 8}, "mean_difference": -0.0322, "mean_absolute_difference_as_percent_of_the_mean_size": 21.9, "mean_absolute_difference_in_changes_between_members_as_percent_of_their_mean_size": 64.7}}}]}